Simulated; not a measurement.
{"formula": "Sr2PdIn2", "space_group": "C2/m", "property": "electric field gradients and quadrupole couplings", "method": {"name": "r²SCAN", "program": "our DFT code", "known_error": "In our tests on 74 crystals, 83 quadrupole couplings of various elements lay typically 10% from the measured ones, and within 25% four times in five, though small ones can be far off."}, "notes": ["The gradients are for atoms at rest. Vzz is the tensor's principal value of largest size. A coupling is the size of eQVzz/h, for the isotope's tabulated quadrupole moment Q (Stone, IAEA, INDC(NDS)-0833, 2021). A site's number counts its element's sites in the structure's order.", "Spin–orbit coupling is left out, which can move the gradients at and beside In. In our tests it moved some heavy elements' by next to nothing, and Bi's in Bi₂Se₃ by over half.", "The gradient at Pd is what is left of large parts that cancel. In our repeats of gradients over 0.3 × 10²¹ V/m² that passed our other checks, our DFT code's and VASP's sizes differed by over a quarter at 3 of 36 sites of Pd and 12 of 55 of Pt."], "caution": "Some of these results are doubtful; see the notes after them.", "values": {"sites": {"Sr1": {"Vzz_1e21_V_per_m2": 3.3, "asymmetry": 0.48, "isotope": "87Sr", "quadrupole_coupling_size_MHz": 24.3, "highest_NQR_line_MHz": 3.98}, "Sr2": {"Vzz_1e21_V_per_m2": -1.47, "asymmetry": 0.07, "isotope": "87Sr", "quadrupole_coupling_size_MHz": 10.8, "highest_NQR_line_MHz": 1.81}, "Pd": {"Vzz_1e21_V_per_m2": -5.57, "asymmetry": 0.63, "isotope": "105Pd", "quadrupole_coupling_size_MHz": 89.0, "highest_NQR_line_MHz": 25.0}, "In1": {"Vzz_1e21_V_per_m2": 5.91, "asymmetry": 0.47, "Vzz_axis": "at 66° to its shortest bond (to Pd)", "isotope": "115In", "quadrupole_coupling_size_MHz": 110, "highest_NQR_line_MHz": 18.1}, "In2": {"Vzz_1e21_V_per_m2": 11.7, "asymmetry": 0.27, "Vzz_axis": "along b", "isotope": "115In", "quadrupole_coupling_size_MHz": 218, "highest_NQR_line_MHz": 36.2}}}, "structure": {"cell": {"a": 11.983, "b": 4.485, "c": 12.115, "beta": 113.84}, "sites": [["Sr", "4i", 0.0104, 0, 0.1646], ["Sr", "4i", 0.1918, 0, 0.6193], ["Pd", "4i", 0.3047, 0, 0.1741], ["In", "4i", 0.3138, 0, 0.9433], ["In", "4i", 0.4789, 0, 0.6163]], "relaxed_in": "r²SCAN", "starting_structure": "a calculated one from the Alexandria database"}, "ground_state": {"method": "r²SCAN", "program": "our DFT code", "energy_above_hull_meV_per_atom": 31, "magnetic_order": "none"}, "notes_on_the_results": {"notes": ["By Löwdin's projections, In1's p orbital along the axis of Vzz holds 0.68 electrons, and the two across it 0.71 each on average; In2's p orbital along the axis of Vzz holds 0.70 electrons, and the two across it 0.82 each on average. These counts move charge from anions to cations, so they compare only between sites with like neighbours, and to about 0.03 electron. In our tests an imbalance of under 0.2 electron followed the gradient poorly.", "At Sr1, Sr2 and Pd, a coarser mesh of k-points may change the gradient by up to a quarter, or by 0.04 × 10²¹ V/m² where it is small."]}, "run_times": {"this_property": ["Our DFT code, r²SCAN single point with electric field gradients, 2 runs (10 atoms): 29 s (675 k-points) and 42 s (1,512 k-points) on 16 vCPUs.", "Our DFT code, r²SCAN single point (10 atoms, 400 k-points): 27 s on 16 vCPUs (Intel Xeon).", "Together these used 26 vCPU-minutes."]}}